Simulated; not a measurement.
{"formula": "Na2InVCl6", "space_group": "P1", "property": "relaxed structure and formation energy", "method": {"name": "r²SCAN+U+rVV10 (U = 1 eV on V)", "program": "dft", "known_error": "On oxides and halides with a U in our tests, it missed measured formation enthalpies by 0.03 eV per atom and volumes by 2% on average. Its competing phases and elements may have used any of our builds. Put on one zero, their energies agreed within 0.13 meV per atom in nine of ten, but about one magnetic run in fifty ended in another state."}, "notes": ["A learned potential took the relaxation's first steps, and DFT finished it. No distortion of lower symmetry was looked for, except any that an order of spins or orbitals brings, so the crystal may be unstable against one.", "The hull is built from a list of measured and predicted phases of these elements, in the same method. Most of those were relaxed by a learned potential and then loosely by DFT, which in a few left the potential's cell as it was.", "The energies of the metals with a U, and of O₂, F₂ and Cl₂, each have a shift that is fitted to measured formation enthalpies.", "A label such as Na1 counts that element's sites, in the structure's order.", "The formation energy is relative to bcc Na, fcc In, V's fitted energy and Cl₂'s fitted energy.", "Our list of phases has no other structure of this formula, so none was compared.", "In our tests on five chlorides and bromides, the gap in r²SCAN with a U was up to 1.5 eV too narrow.", "r²SCAN+U+rVV10 can choose the wrong magnetic order, or give one to a crystal that really has none.", "With a U, an order of the d orbitals can distort a crystal far more than it really does."], "caution": "Some of these results are doubtful; see the notes after them.", "values": {"formation_energy_eV_per_atom": -1.588, "energy_above_hull_meV_per_atom": 110, "band_gap_eV": 0.83, "gap_is_direct": false, "least_direct_gap_eV": 0.89, "density_g_per_cm3": 2.79, "volume_Å3_per_atom": 25.23, "magnetic_order": "ferromagnetic", "kind_of_order_is_decided_in_this_method": false, "net_moment_μB_per_formula_unit": 2.0, "dimensions_of_bonding": 3, "is_polar": true, "nearest_neighbours_Å": {"V–Cl": 2.39, "Na–Cl": 2.72, "In–Cl": 2.93}, "neighbours": {"Na1": "6 Cl at 2.72 to 2.81 Å [NaCl₆ octahedron, angles 74 to 99°]", "Na2": "6 Cl at 2.73 to 2.87 Å [NaCl₆ octahedron, angles 70 to 101°]", "In": "6 Cl (3 at 2.93 to 2.94 and 3 at 3.31 to 3.33 Å)", "V": "6 Cl at 2.39 to 2.43 Å [VCl₆ octahedron, angles 86 to 95°]", "Cl1, Cl3 and Cl5": "1 V at 2.39 to 2.40 Å, 2 Na at 2.73 to 2.81 Å and 1 In at 3.31 to 3.33 Å", "Cl2, Cl4 and Cl6": "1 V at 2.41 to 2.43 Å, 2 Na at 2.72 to 2.87 Å and 1 In at 2.93 to 2.94 Å"}, "shortest_distances_of_other_pairs_Å": {"Na–In": 3.6, "Na–V": 3.61}, "lowest_mixture_of_other_formulas": [{"formula": "Na3InCl6", "space_group": "P-31c", "share_of_atoms": 0.417, "formation_energy_eV_per_atom": -1.81, "structure_is_from": "the Materials Project"}, {"formula": "VCl2", "space_group": "P-3m1", "share_of_atoms": 0.3, "formation_energy_eV_per_atom": -1.623, "structure_is_from": "the Materials Project"}, {"formula": "NaCl", "space_group": "Fm-3m", "share_of_atoms": 0.15, "formation_energy_eV_per_atom": -2.091, "structure_is_from": "the Materials Project"}, {"formula": "In7Cl9", "space_group": "Pa-3", "share_of_atoms": 0.133, "formation_energy_eV_per_atom": -1.074, "structure_is_from": "the Materials Project"}], "energy_above_that_mixture_meV_per_atom": 110}, "structure": {"cell": {"a": 6.804, "b": 6.822, "c": 7.373, "alpha": 62.68, "beta": 62.89, "gamma": 60.28}, "sites": [["Na", "1a", 0, 0, 0], ["Na", "1a", 0.4745, 0.4753, 0.5735], ["In", "1a", 0.1908, 0.1896, 0.4242], ["V", "1a", 0.6678, 0.6675, 0.9964], ["Cl", "1a", 0.0361, 0.7297, 0.7864], ["Cl", "1a", 0.2907, 0.6264, 0.2323], ["Cl", "1a", 0.4513, 0.0307, 0.7826], ["Cl", "1a", 0.6291, 0.8465, 0.2321], ["Cl", "1a", 0.7392, 0.4486, 0.7798], ["Cl", "1a", 0.8431, 0.2904, 0.2337]], "relaxed_in": "r²SCAN+U+rVV10 (U = 1 eV on V)", "before_relaxation": {"source": "a calculated one from the Alexandria database", "space_group": "R3", "cell": {"a": 6.969, "c": 19.032}, "sites": [["Na", "3a", 0, 0, 0], ["Na", "3a", 0, 0, 0.4792], ["In", "3a", 0, 0, 0.1946], ["V", "3a", 0, 0, 0.6749], ["Cl", "9b", 0.0037, 0.2894, 0.7444], ["Cl", "9b", 0.0225, 0.7369, 0.597]]}}, "notes_on_the_results": {"notes": ["The lowest orders that were compared lie within 1 meV per magnetic atom of each other, so in this method the crystal would order only below about 10 K, if at all, unless other pairs of spins couple more strongly.", "The crystal's structure is within 0.1 Å of space group R3.", "The crystal's relaxation began in space group R3 with 10 atoms in the primitive cell, and didn't keep that symmetry.", "Through its 6 Cl, Na1 shares a face with 1 In, edges with 3 V, and corners with 6 Na (Na–Cl–Na 118 to 146°) and 3 In. Through its 6 Cl, Na2 shares a face with 1 V, edges with 3 In, and corners with 6 Na (Na–Cl–Na 118 to 146°) and 3 V. Through its 6 Cl, In shares a face with 1 Na, edges with 3 Na, and corners with 3 Na and 6 V. Through its 6 Cl, V shares a face with 1 Na, edges with 3 Na, and corners with 3 Na and 6 In.", "The magnetic order is undecided, since the lowest states are too close to rank with confidence.", "The gap depends on the order: in r²SCAN+U+rVV10 and on the same k-points, another state, with opposed spins and no net moment, has a gap that is 0.09 eV wider.", "Occupations of the d shells' natural orbitals, out of 1 for each spin, with U = 1 eV on V: V, majority 0.99 × 2, 0.29, 0.27, 0.16 and minority 0.23, 0.22, 0.09, 0.06 × 2.", "The electrons with a U may settle in several states, and this is the lowest that a search found in this cell. The orbitals with a U have less symmetry than the starting structure, and the atoms were free to follow.", "The band gap is indirect, from a point near k = (0.26, 0.39, −0.26) to the zone-boundary point k = (0, 0.5, 0). Both edges of the gap belong to the majority spin. The least direct gap within one spin lies at a point near k = (0.24, 0.36, −0.27). Here k is in the reciprocal axes of the conventional cell."]}, "run_times": {"relaxation_and_ground_state": ["The learned potential PET-OMat, first guess at the structure, which DFT may not use (10 atoms): 9 s on 4 vCPUs (Intel Xeon).", "r²SCAN+U+rVV10 single point (10 atoms, 50 k-points, spin-polarised): 1.8 min on 4 vCPUs (Intel Xeon).", "r²SCAN+U+rVV10 search for the lowest filling of the orbitals, 3 runs (10 atoms, spin-polarised, light settings): from 75 s to 3.4 min (both of those: 12 k-points) on 4 vCPUs (Intel Xeon), summing to 7.9 min.", "r²SCAN+U+rVV10 single point, 6 runs (10 atoms): from 17 s (3×3×3 k-mesh, spin-polarised, light settings) to 81 s (50 k-points, spin-polarised) on 4 vCPUs (Intel Xeon), summing to 4.0 min.", "r²SCAN+U+rVV10 single point, 14 runs (spin-polarised): from 10 s (10 atoms, 48 k-points, light settings) to 61 s (10 atoms, 192 k-points) on 16 vCPUs (Intel Xeon), summing to 5.1 min.", "r²SCAN+U+rVV10 relaxation, 6 runs (spin-polarised): from 44 s (10 atoms, 100 k-points, 3 steps) to 2.4 min (20 atoms, 90 k-points, 2 steps) on 16 vCPUs (Intel Xeon), summing to 7.4 min.", "r²SCAN+U+rVV10 single point with band energies, 3 runs (10 atoms, 180 k-points, spin-polarised): from 32 s (bands at 15 k-points) to 50 s (bands at 248 k-points) on 16 vCPUs (Intel Xeon), summing to 1.9 min.", "Together these used 4.8 vCPU-hours."]}}